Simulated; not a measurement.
{"formula": "CaAl12O19", "space_group": "P6_3mc", "property": "electric field gradients and quadrupole couplings", "method": {"name": "r²SCAN", "program": "dft", "known_error": "In our tests on 74 crystals, 83 quadrupole couplings of various elements lay typically 10% from the measured ones, and within 25% four times in five, though small ones can be far off."}, "notes": ["The gradients are for atoms at rest. Vzz is the tensor's principal value of largest size. A coupling is the size of eQVzz/h, for the isotope's tabulated quadrupole moment Q (Stone, IAEA, INDC(NDS)-0833, 2021). A site's number counts its element's sites in the structure's order.", "The remaining notes are on the crystal's structure and ground state.", "The gap in r²SCAN is typically 20 to 30% too narrow, by our tests."], "caution": "Some of these results are doubtful; see the notes after them.", "values": {"sites": {"Ca": {"Vzz_1e21_V_per_m2": -0.83, "asymmetry": 0.0, "isotope": "43Ca", "quadrupole_coupling_size_MHz": 0.822, "highest_NQR_line_MHz": 0.176}, "Al1": {"Vzz_1e21_V_per_m2": 5.3, "asymmetry": 0.0, "Vzz_axis": "along c", "isotope": "27Al", "quadrupole_coupling_size_MHz": 18.8, "highest_NQR_line_MHz": 5.64}, "Al2": {"Vzz_1e21_V_per_m2": 0.085, "asymmetry": 0.0, "Vzz_axis": "along c", "isotope": "27Al", "quadrupole_coupling_size_MHz": 0.3, "highest_NQR_line_MHz": 0.09}, "Al3": {"Vzz_1e21_V_per_m2": 1.0, "asymmetry": 0.0, "Vzz_axis": "along c (towards a neighbouring O)", "isotope": "27Al", "quadrupole_coupling_size_MHz": 3.54, "highest_NQR_line_MHz": 1.06}, "Al4": {"Vzz_1e21_V_per_m2": 0.41, "asymmetry": 0.0, "Vzz_axis": "along c", "isotope": "27Al", "quadrupole_coupling_size_MHz": 1.47, "highest_NQR_line_MHz": 0.441}, "Al5": {"Vzz_1e21_V_per_m2": 0.37, "asymmetry": 0.0, "Vzz_axis": "along c", "isotope": "27Al", "quadrupole_coupling_size_MHz": 1.31, "highest_NQR_line_MHz": 0.394}, "Al6": {"Vzz_1e21_V_per_m2": 0.51, "asymmetry": 0.0, "Vzz_axis": "along c (towards a neighbouring O)", "isotope": "27Al", "quadrupole_coupling_size_MHz": 1.82, "highest_NQR_line_MHz": 0.545}, "Al7": {"Vzz_1e21_V_per_m2": 1.36, "asymmetry": 0.12, "Vzz_axis": "along c", "isotope": "27Al", "quadrupole_coupling_size_MHz": 4.82, "highest_NQR_line_MHz": 1.44}, "Al8": {"Vzz_1e21_V_per_m2": -1.35, "asymmetry": 0.95, "Vzz_axis": "at right angles to c", "isotope": "27Al", "quadrupole_coupling_size_MHz": 4.79, "highest_NQR_line_MHz": 1.28}, "O1": {"Vzz_1e21_V_per_m2": 1.92, "asymmetry": 0.0, "isotope": "17O", "quadrupole_coupling_size_MHz": 1.19, "highest_NQR_line_MHz": 0.356}, "O2": {"Vzz_1e21_V_per_m2": -0.37, "asymmetry": 0.0, "isotope": "17O", "quadrupole_coupling_size_MHz": 0.226, "highest_NQR_line_MHz": 0.068}, "O3": {"Vzz_1e21_V_per_m2": 3.65, "asymmetry": 0.0, "isotope": "17O", "quadrupole_coupling_size_MHz": 2.26, "highest_NQR_line_MHz": 0.678}, "O4": {"Vzz_1e21_V_per_m2": 3.97, "asymmetry": 0.0, "isotope": "17O", "quadrupole_coupling_size_MHz": 2.46, "highest_NQR_line_MHz": 0.738}, "O5": {"Vzz_1e21_V_per_m2": 3.67, "asymmetry": 0.12, "isotope": "17O", "quadrupole_coupling_size_MHz": 2.27, "highest_NQR_line_MHz": 0.679}, "O6": {"Vzz_1e21_V_per_m2": 3.41, "asymmetry": 0.07, "isotope": "17O", "quadrupole_coupling_size_MHz": 2.11, "highest_NQR_line_MHz": 0.632}, "O7": {"Vzz_1e21_V_per_m2": 4.26, "asymmetry": 0.23, "isotope": "17O", "quadrupole_coupling_size_MHz": 2.64, "highest_NQR_line_MHz": 0.783}, "O8": {"Vzz_1e21_V_per_m2": -3.13, "asymmetry": 0.92, "isotope": "17O", "quadrupole_coupling_size_MHz": 1.94, "highest_NQR_line_MHz": 0.518}, "O9": {"Vzz_1e21_V_per_m2": -3.52, "asymmetry": 0.69, "isotope": "17O", "quadrupole_coupling_size_MHz": 2.18, "highest_NQR_line_MHz": 0.607}}}, "structure": {"cell": {"a": 5.557, "c": 21.905}, "sites": [["Ca", "2b", "1/3", "2/3", 0.0007], ["Al", "2a", 0, 0, 0.0143], ["Al", "2a", 0, 0, 0.2553], ["Al", "2b", "1/3", "2/3", 0.2832], ["Al", "2b", "1/3", "2/3", 0.4466], ["Al", "2b", "1/3", "2/3", 0.5644], ["Al", "2b", "1/3", "2/3", 0.7271], ["Al", "6c", 0.1677, 0.8323, 0.8645], ["Al", "6c", 0.1693, 0.8307, 0.1463], ["O", "2a", 0, 0, 0.1048], ["O", "2a", 0, 0, 0.4027], ["O", "2b", "1/3", "2/3", 0.2005], ["O", "2b", "1/3", "2/3", 0.8097], ["O", "6c", 0.1547, 0.8453, 0.7026], ["O", "6c", 0.1556, 0.8444, 0.3067], ["O", "6c", 0.1811, 0.8189, 0.5059], ["O", "6c", 0.4965, 0.5035, 0.9047], ["O", "6c", 0.497, 0.503, 0.1064]], "relaxed_in": "r²SCAN", "starting_structure": "a calculated one from the Alexandria database"}, "ground_state": {"method": "r²SCAN", "program": "dft", "energy_above_hull_meV_per_atom": 2, "magnetic_order": "none"}, "notes_on_the_results": {"notes": ["By Löwdin's projections, Al1's p orbital along the axis of Vzz holds 0.37 electrons, and the two across it 0.44 each on average; Al7's p orbital along the axis of Vzz holds 0.41 electrons, and the two across it 0.42 each on average; Al8's p orbital along the axis of Vzz holds 0.42 electrons, and the two across it 0.41 each on average. These counts move charge from anions to cations, so they compare only between sites with like neighbours, and to about 0.03 electron. In our tests an imbalance of under 0.2 electron followed the gradient poorly.", "Where the asymmetry is near 1, Vzz's sign and axis say little."]}, "run_times": {"this_property": ["r²SCAN single point with electric field gradients (64 atoms, 98 k-points): 22 s on 16 vCPUs (AMD EPYC).", "r²SCAN single point (64 atoms, 98 k-points): 32 s on 16 vCPUs (AMD EPYC).", "Together these used 14 vCPU-minutes."]}}